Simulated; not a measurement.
{"formula": "ScHf2Zr7", "space_group": "Immm", "property": "optical response and colour of a metal", "method": {"name": "r²SCAN", "program": "dft", "known_error": "In our tests on 21 metals, its reflectance near 633 nm missed the measured one by 4 percentage points in the median, but by 19 to 28 in copper, TiN and AuAl₂, and in an earlier test by 38 in VN."}, "notes": ["The spectrum is that of independent particles, without local fields or spin–orbit coupling. The free electrons' damping isn't calculated, but taken as 0.1 eV. The transitions between bands are smeared by 0.1 eV, and their lifetimes, which would smooth peaks and dips, are left out.", "A reflectance is a flat surface's at normal incidence, and the colour is that of its mirror reflection in daylight. They and ε are means over polarisations. The film is free-standing and has that mean ε, and the sunlight is AM1.5G. The sphere is far smaller than the wavelength, and a value for a range is a mean over photon energy.", "The lowest plasmon is taken as the first energy at which ε₁ rises through zero with an ε₂ under 2, or under 5 if that zero is sharp. The strongest peak of energy loss can lie far higher. Over 8 eV ε₁ often grazes zero, so the plasmon can be many eV wide, and another zero could have counted. Its energy hasn't been tested against measurement."], "values": {"unscreened_plasma_energy_of_free_electrons_eV": 3.06, "least_unscreened_plasma_energy_over_polarisations_eV": 2.6, "polarisation_of_plasmon_and_onset": "along a", "lowest_plasmon_eV": 8.38, "interband_onset_eV": null, "reflectance_percent": {"450 nm": 54, "550 nm": 55, "633 nm": 57, "650 nm": 57}, "permittivity_at_633_nm": {"ε1": -0.95, "ε2": 24}, "interband_ε2": {"0.5 eV": 89, "0.75 eV": 56, "1 eV": 36, "1.25 eV": 31, "1.5 eV": 28, "2 eV": 23, "3 eV": 16, "5 eV": 7.4}, "plasmonic_quality_−ε1/ε2_at_633_nm": 0.04, "colour_CIELAB": {"L*": 80, "a*": 1, "b*": 2, "C*": 2}, "sunlight_absorbed_by_an_opaque_piece_percent": 40, "daylight_through_a_10_nm_film_percent": 21, "width_of_hyperbolic_range_eV": 0.0, "absorption_of_a_small_sphere_in_water_um2_per_um3": {"400 to 700 nm": 14, "700 to 1350 nm": 4.9}, "mean_interband_ε2_from_800_to_2500_nm": 44}, "structure": {"cell": {"a": 4.942, "b": 6.292, "c": 14.886}, "sites": [["Sc", "2a", 0, 0, 0], ["Hf", "4j", 0.5, 0, 0.2958], ["Zr", "2d", 0.5, 0, 0.5], ["Zr", "4i", 0, 0, 0.2031], ["Zr", "8l", 0, 0.2468, 0.3955]], "relaxed_in": "r²SCAN", "starting_structure": "a calculated one from the Alexandria database"}, "ground_state": {"method": "r²SCAN", "program": "dft", "energy_above_hull_meV_per_atom": 80, "magnetic_order": "none"}, "notes_on_the_results": {"notes": ["The free electrons' plasma energy is 3.06 eV (3.3 along a, 3.2 along b and 2.6 along c). The plasmon is given for light polarised along a, where the crystal conducts best. With the transitions between bands, the lowest plasmon lies at 8.38 eV, where that polarisation's ε₁ rises through zero and ε₂, with the free electrons' part, is 2.2. With such a loss a zero counts only if its width is under a fifth of its energy, and this one's width is 1.28 eV.", "For light polarised along a, the ε₂ of the transitions between bands is already over 1 at 0.3 eV, the lowest energy that is looked at, so no onset is given. A clear window, in which it stays under 1 just above the plasmon, is looked for only where the plasmon lies under 5 eV.", "At 633 nm, by axis, ε is −4.0 + 22i along a, 3.3 + 23i along b and −2.2 + 25i along c. Depending on the polarisation, it reflects 59% along a, 54% along b and 59% along c, a contrast of 5 points.", "The absorption of a small sphere of it in water has no strong, clear peak between 0.5 and 5 eV, but rises to 73 μm² per μm³ by 5 eV. The sphere's plasmon needs ε₁ near −3.5 and a small ε₂.", "From 1.10 eV to 2.34 eV, ε₁ is negative for one polarisation and positive for another. But to count as hyperbolic it has to be larger in size than ε₂ in both, and no such range is 0.05 eV wide. Within that stretch it comes nearest at 1.74 eV, where ε is −6.5 + 23i along a, 5.8 + 21i along b and −4.2 + 25i along c."]}, "run_times": {"this_property": ["r²SCAN single point with independent-particle optics (10 atoms, 240 k-points, 120-point k-mesh for the optics, 190 bands, k·p interpolation between the k-points): 94 s on 4 vCPUs (AMD EPYC)."]}}